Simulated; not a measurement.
{"formula": "YSc3Ru2", "space_group": "P4/mmm", "property": "orbital make-up of the electronic states", "method": {"name": "r²SCAN, with Löwdin's projections of the states", "program": "our DFT code", "known_error": "In our tests on 61 crystals, our DFT code and VASP agreed within 0.05 eV on a centre and 1 point on a share nine times in ten, but another choice of orbitals often changes a share by 10 to 60% of itself, and typically moves a centre by 0.1 eV, or by 0.3 for an early metal's d and 0.7 for a metal's p."}, "notes": ["Our DFT code projects the states on free atoms' orbitals, made orthogonal by Löwdin's method, and our own script averages over energy, so counts and shares are approximate.", "A shell's centre is the mean energy of the middle 80% of its filled states, over all its element's atoms, and its marks are the means around their 10% and 90% points. Its count includes its share of the bonds, so a formally empty shell has one too.", "Energies are from the Fermi level, and states are counted down to −12 eV, or −17 for Y 4d and Sc 3d. A shell may have gaps between its marks, so its centre is a mean and needn't be a level. Weight in a distant band can pull a mark far out, and the centre too.", "Densities of states are of both spins, and are converged to about 5%, except beside narrow peaks and in dips. Those at the Fermi level are averaged over about 0.1 eV, so beside a steep edge they take in its tail.", "The rest of the states lies in shells that aren't named, such as most elements' outer s, or in no orbital, as between the atoms. Most metals' empty p shells aren't projected on, so their neighbours' counts and shares take in part of that weight.", "The d shells of Y and Sc are wide enough to take in part of the neighbours' states, so their weight in the filled states and at the Fermi level can be too high."], "caution": "The crystal's structure or ground state is in some doubt; see the notes after the results.", "structure": {"cell": {"a": 3.249, "c": 11.648}, "sites": [["Y", "1a", 0, 0, 0], ["Sc", "1d", 0.5, 0.5, 0.5], ["Sc", "2h", 0.5, 0.5, 0.2363], ["Ru", "2g", 0, 0, 0.3595]], "relaxed_in": "r²SCAN", "starting_structure": "a calculated one from the Alexandria database"}, "values": {"filled_shells": {"Y 4d": {"electrons_per_atom": 2.2, "centre_eV": -0.99, "lower_mark_eV": -2.4, "upper_mark_eV": -0.2}, "Sc 3d": {"electrons_per_atom": 1.8, "centre_eV": -1.76, "lower_mark_eV": -3.1, "upper_mark_eV": -0.4}, "Ru 4d": {"electrons_per_atom": 7.6, "centre_eV": -1.95, "lower_mark_eV": -3.1, "upper_mark_eV": -0.9}}, "states_at_the_fermi_level_per_eV_per_atom": 0.73, "mean_states_per_eV_per_atom_in_ranges_from_the_fermi_level": {"−1.5 to 0 eV": 1.12, "−0.3 to 0 eV": 0.67, "0 to 0.3 eV": 0.71, "0 to 1.5 eV": 0.77}, "shares_at_the_fermi_level_percent": {"Y 4d": 35, "Sc 3d": 33, "Ru 4d": 12, "the rest": 20}, "states_at_the_fermi_level_per_eV_per_atom_of_its_element": {"Y 4d": 1.55, "Sc 3d": 0.49, "Ru 4d": 0.26}}, "ground_state": {"method": "r²SCAN", "program": "our DFT code", "energy_above_hull_meV_per_atom": 54, "magnetic_order": "ferromagnetic", "kind_of_order_is_decided_in_this_method": false}, "notes_on_the_results": {"notes": ["Within 1.5 eV of the Fermi level the density of states, per eV and atom and averaged over about 0.1 eV, is highest (1.68) at the lower end of that range. Within 1.5 eV of the Fermi level it is lowest (0.43) at +0.90 eV.", "The remaining notes are on the crystal's structure and ground state.", "The magnetic order is undecided, since the lowest states are too close to rank with confidence. DFT often gives a metal weak moments that the real one lacks, so this one's may not be real."]}, "run_times": {"this_property": ["Our DFT code, r²SCAN single point with density of states (6 atoms, 363 k-points, 2,400-point k-mesh for the density of states, spin-polarised): 22 s on 16 vCPUs (AMD EPYC)."]}}